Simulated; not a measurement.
{"formula": "Pd9SnBi2", "space_group": "P4/mmm", "property": "orbital make-up of the electronic states", "method": {"name": "r²SCAN, with Löwdin's projections of the states", "program": "our DFT code", "known_error": "In our tests on 61 crystals, our DFT code and VASP agreed within 0.05 eV on a centre and 1 point on a share nine times in ten, but another choice of orbitals often changes a share by 10 to 60% of itself, and typically moves a centre by 0.1 eV, or by 0.3 for an early metal's d and 0.7 for a metal's p."}, "notes": ["Our DFT code projects the states on free atoms' orbitals, made orthogonal by Löwdin's method, and our own script averages over energy, so counts and shares are approximate.", "A shell's centre is the mean energy of the middle 80% of its filled states, over all its element's atoms, and its marks are the means around their 10% and 90% points. Its count includes its share of the bonds, so a formally empty shell has one too.", "Energies are from the Fermi level, and states are counted down to −12 eV, or −17 for Sn 5s, Sn 5p, Bi 6s and Bi 6p. A shell may have gaps between its marks, so its centre is a mean and needn't be a level. Weight in a distant band can pull a mark far out, and the centre too.", "Densities of states are of both spins, and are converged to about 5%, except beside narrow peaks and in dips. Those at the Fermi level are averaged over about 0.1 eV, so beside a steep edge they take in its tail.", "The rest of the states lies in shells that aren't named, such as most elements' outer s, or in no orbital, as between the atoms. Most metals' empty p shells aren't projected on, so their neighbours' counts and shares take in part of that weight.", "These states are calculated without spin–orbit coupling, which would split Bi 6p and Sn 5p."], "structure": {"cell": {"a": 4.074, "c": 12.178}, "sites": [["Pd", "1a", 0, 0, 0], ["Pd", "2e", 0, 0.5, 0.5], ["Pd", "2g", 0, 0, 0.331], ["Pd", "4i", 0, 0.5, 0.1591], ["Sn", "1c", 0.5, 0.5, 0], ["Bi", "2h", 0.5, 0.5, 0.3297]], "relaxed_in": "r²SCAN", "starting_structure": "a calculated one from the Alexandria database"}, "values": {"filled_shells": {"Pd 4d": {"electrons_per_atom": 9.3, "centre_eV": -3.02, "lower_mark_eV": -4.9, "upper_mark_eV": -1.4}, "Sn 5s": {"electrons_per_atom": 1.4, "centre_eV": -8.05, "lower_mark_eV": -9.7, "upper_mark_eV": -1.4}, "Sn 5p": {"electrons_per_atom": 2.4, "centre_eV": -4.6, "lower_mark_eV": -6.1, "upper_mark_eV": -1.7}, "Bi 6s": {"electrons_per_atom": 1.7, "centre_eV": -11.52, "lower_mark_eV": -12.8, "upper_mark_eV": -2.8}, "Bi 6p": {"electrons_per_atom": 3.0, "centre_eV": -4.74, "lower_mark_eV": -6.3, "upper_mark_eV": -1.3}}, "states_at_the_fermi_level_per_eV_per_atom": 0.56, "mean_states_per_eV_per_atom_in_ranges_from_the_fermi_level": {"−1.5 to 0 eV": 0.6, "−0.3 to 0 eV": 0.35, "0 to 0.3 eV": 0.77, "0 to 1.5 eV": 0.46}, "shares_at_the_fermi_level_percent": {"Pd 4d": 55, "Bi 6p": 27, "Sn 5p": 5, "Bi 6s": 1, "the rest": 12}, "states_at_the_fermi_level_per_eV_per_atom_of_its_element": {"Pd 4d": 0.41, "Sn 5s": 0.033, "Sn 5p": 0.36, "Bi 6s": 0.044, "Bi 6p": 0.9}}, "ground_state": {"method": "r²SCAN", "program": "our DFT code", "energy_above_hull_meV_per_atom": 17, "magnetic_order": "none"}, "notes_on_the_results": {"notes": ["Within 1.5 eV of the Fermi level the density of states, per eV and atom and averaged over about 0.1 eV, is highest (1.24) at the lower end of that range. Within 1.5 eV of the Fermi level it is lowest (0.14) at −0.50 eV."]}, "run_times": {"this_property": ["Our DFT code, r²SCAN single point with density of states (12 atoms, 243 k-points, 1,536-point k-mesh for the density of states): 22 s on 16 vCPUs (AMD EPYC)."]}}